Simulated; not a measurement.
{"material": "amorphous Sc₀.₇Ga₀.₃O₁.₅ on 4H-SiC", "family": "amorphous insulators on GaN and silicon carbide", "design": {"channel": "4H-SiC", "host": "Sc", "guest": "Ga", "share": 0.3, "nitrogen": 0}, "what": "one periodic stack of amorphous Sc₀.₇Ga₀.₃O₁.₅ and 4H-SiC(0001), with two interfaces", "formula": "Ga12Sc28C120H24O72Si120", "method": "Quenched from the melt with the learned potential PET-MAD, and partly relaxed in r²SCAN with the channel's inner planes held. The barriers use this stack's line-up, HSE06 edges for the channel, and dielectric-dependent PBE0 edges for the vibrating glass. The channel is two mirrored halves, whose backs are capped with hydrogen and face each other across a gap.", "check_against_measurements": {"summary": "Barriers for holes were compared with 18 photoemission values from three groups, mostly of simple oxides on GaN. A change of insulator within one group's values was 0.63 eV off, against 1.03 eV for predicting no change, but among the metal oxides alone it was hardly better than predicting no change. Barriers for electrons failed the same check (1.6 eV off, no better than no change), and oxynitrides, the interface's own dipole and the other properties are unchecked.", "properties": {"barrier for holes": {"bar": "missed, with an error in a change of 0.63 eV, where 0.5 was allowed and predicting no change gives 1.03", "least_change_taken_as_resolved": "0.65 eV"}}, "failed": {"barrier for electrons": "an error in a change of 1.63 eV, against a bar of 0.50 and 1.60 for predicting no change"}}, "known_limit": "Against 12 measured cases on GaN and SiC, ten of this method's conduction edges were within about 0.8 eV, as often high as low. MgO's was about 3 eV too low, and that of an oxide of Al and Ti 1.5 eV too high. So a change in the barrier for electrons between insulators was no better than predicting none.", "caveats": ["By our own rule, a cell is partly crystallised if its cations' strongest Bragg peak is over half a perfect crystal's. Glassy ones have 0.15 to 0.4 of it, and some lie between.", "The hybrid's gaps of these glasses can miss those of real films by about 2 eV either way. Silica's is 9.9 eV against a measured 8.9 (Afanas'ev and Stesmans, 2000), and MgO's barriers on GaN are 2.3 eV for holes and 0.1 for electrons, against a measured 1.2 and 2.8 (Supardan and colleagues, 2019)."], "quench_ps": 13.8, "partly_crystallised": false, "strongest_bragg_peak_of_the_cations": 0.494, "barriers_ev": {"electrons": 0.668, "holes": 1.904}, "r2scan_gap_at_one_k_point_ev": 2.825, "largest_force_left_ev_angstrom": 0.118, "structure_from_learned_potential": {"lattice_angstrom": [[9.228, 5.328, 0.0], [-9.228, 5.328, 0.0], [0.0, 0.0, 45.947]], "sites_fractional": [["Si", 0.9996, 0.502, 0.5963], ["Si", 0.1686, 0.8372, 0.5967], ["Si", 0.9972, 0.0024, 0.5964], ["Si", 0.1632, 0.3359, 0.5966], ["Si", 0.3314, 0.6699, 0.5966], ["Si", 0.3323, 0.1686, 0.5957], ["Si", 0.4988, 0.5035, 0.5951], ["Si", 0.6692, 0.8345, 0.5965], ["Si", 0.4995, 0.0047, 0.5977], ["Si", 0.6656, 0.3375, 0.5965], ["Si", 0.8311, 0.6674, 0.5971], ["Si", 0.8325, 0.1698, 0.5967], ["C", 0.1668, 0.6703, 0.5828], ["C", 0.3337, 0.0028, 0.5825], ["C", 0.1647, 0.1689, 0.5831], ["C", 0.3308, 0.5027, 0.5829], ["C", 0.5007, 0.8364, 0.5842], ["C", 0.4988, 0.3358, 0.5825], ["C", 0.6666, 0.6681, 0.5821], ["C", 0.8323, 0.002, 0.5827], ["C", 0.6654, 0.1699, 0.5835], ["C", 0.8325, 0.5024, 0.5832], ["C", 0.9992, 0.8352, 0.5838], ["C", 0.999, 0.3352, 0.5824], ["Si", 0.1669, 0.6674, 0.5417], ["Si", 0.3336, 0.0004, 0.5416], ["Si", 0.166, 0.167, 0.5417], ["Si", 0.3325, 0.5005, 0.5416], ["Si", 0.5001, 0.834, 0.5422], ["Si", 0.4999, 0.3336, 0.5415], ["Si", 0.6668, 0.6669, 0.5414], ["Si", 0.8332, 0.0002, 0.5417], ["Si", 0.6663, 0.1672, 0.542], ["Si", 0.833, 0.5003, 0.5419], ["Si", 0.9997, 0.8335, 0.5421], ["Si", 0.9999, 0.3335, 0.5416], ["C", 0.1667, 0.5, 0.528], ["C", 0.3333, 0.8333, 0.528], ["C", 0.1667, 1.0, 0.528], ["C", 0.3333, 0.3333, 0.528], ["C", 0.5, 0.6667, 0.528], ["C", 0.5, 0.1667, 0.528], ["C", 0.6667, 0.5, 0.528], ["C", 0.8333, 0.8333, 0.528], ["C", 0.6667, 1.0, 0.528], ["C", 0.8333, 0.3333, 0.528], ["C", 0.0, 0.6667, 0.528], ["C", 0.0, 0.1667, 0.528], ["Si", 0.1667, 0.5, 0.4868], ["Si", 0.3333, 0.8333, 0.4868], ["Si", 0.1667, 1.0, 0.4868], ["Si", 0.3333, 0.3333, 0.4868], ["Si", 0.5, 0.6667, 0.4868], ["Si", 0.5, 0.1667, 0.4868], ["Si", 0.6667, 0.5, 0.4868], ["Si", 0.8333, 0.8333, 0.4868], ["Si", 0.6667, 1.0, 0.4868], ["Si", 0.8333, 0.3333, 0.4868], ["Si", 0.0, 0.6667, 0.4868], ["Si", 0.0, 0.1667, 0.4868], ["C", 0.1667, 0.6667, 0.4731], ["C", 0.3333, 0.0, 0.4731], ["C", 0.1667, 0.1667, 0.4731], ["C", 0.3333, 0.5, 0.4731], ["C", 0.5, 0.8333, 0.4731], ["C", 0.5, 0.3333, 0.4731], ["C", 0.6667, 0.6667, 0.4731], ["C", 0.8333, 0.0, 0.4731], ["C", 0.6667, 0.1667, 0.4731], ["C", 0.8333, 0.5, 0.4731], ["C", 0.0, 0.8333, 0.4731], ["C", 0.0, 0.3333, 0.4731], ["Si", 0.1667, 0.6667, 0.432], ["Si", 0.3333, 0.0, 0.432], ["Si", 0.1667, 0.1667, 0.432], ["Si", 0.3333, 0.5, 0.432], ["Si", 0.5, 0.8333, 0.432], ["Si", 0.5, 0.3333, 0.432], ["Si", 0.6667, 0.6667, 0.432], ["Si", 0.8333, 0.0, 0.432], ["Si", 0.6667, 0.1667, 0.432], ["Si", 0.8333, 0.5, 0.432], ["Si", 0.0, 0.8333, 0.432], ["Si", 0.0, 0.3333, 0.432], ["C", 1.0, 0.5, 0.4184], ["C", 0.1667, 0.8333, 0.4184], ["C", 0.0, 0.0, 0.4184], ["C", 0.1667, 0.3333, 0.4184], ["C", 0.3333, 0.6667, 0.4184], ["C", 0.3333, 0.1667, 0.4184], ["C", 0.5, 0.5, 0.4184], ["C", 0.6667, 0.8333, 0.4184], ["C", 0.5, 1.0, 0.4184], ["C", 0.6667, 0.3333, 0.4184], ["C", 0.8333, 0.6667, 0.4184], ["C", 0.8333, 0.1667, 0.4184], ["Si", 1.0, 0.5, 0.3772], ["Si", 0.1667, 0.8333, 0.3772], ["Si", 0.0, 0.0, 0.3772], ["Si", 0.1667, 0.3333, 0.3772], ["Si", 0.3333, 0.6667, 0.3772], ["Si", 0.3333, 0.1667, 0.3772], ["Si", 0.5, 0.5, 0.3772], ["Si", 0.6667, 0.8333, 0.3772], ["Si", 0.5, 1.0, 0.3772], ["Si", 0.6667, 0.3333, 0.3772], ["Si", 0.8333, 0.6667, 0.3772], ["Si", 0.8333, 0.1667, 0.3772], ["C", 0.1667, 0.6667, 0.3635], ["C", 0.3333, 0.0, 0.3635], ["C", 0.1667, 0.1667, 0.3635], ["C", 0.3333, 0.5, 0.3635], ["C", 0.5, 0.8333, 0.3635], ["C", 0.5, 0.3333, 0.3635], ["C", 0.6667, 0.6667, 0.3635], ["C", 0.8333, 0.0, 0.3635], ["C", 0.6667, 0.1667, 0.3635], ["C", 0.8333, 0.5, 0.3635], ["C", 0.0, 0.8333, 0.3635], ["C", 0.0, 0.3333, 0.3635], ["H", 0.1667, 0.6667, 0.3402], ["H", 0.3333, 0.0, 0.3402], ["H", 0.1667, 0.1667, 0.3402], ["H", 0.3333, 0.5, 0.3402], ["H", 0.5, 0.8333, 0.3402], ["H", 0.5, 0.3333, 0.3402], ["H", 0.6667, 0.6667, 0.3402], ["H", 0.8333, 0.0, 0.3402], ["H", 0.6667, 0.1667, 0.3402], ["H", 0.8333, 0.5, 0.3402], ["H", 0.0, 0.8333, 0.3402], ["H", 0.0, 0.3333, 0.3402], ["Si", 0.9978, 0.4989, 0.999], ["Si", 0.165, 0.8316, 0.9995], ["Si", 0.0024, 0.0018, 0.9996], ["Si", 0.1653, 0.3322, 1.0], ["Si", 0.3324, 0.6659, 0.0001], ["Si", 0.3336, 0.1671, 0.0003], ["Si", 0.4967, 0.4972, 0.9993], ["Si", 0.6682, 0.8336, 0.9999], ["Si", 0.4992, 0.9986, 0.0006], ["Si", 0.6671, 0.3356, 0.0001], ["Si", 0.8327, 0.6651, 0.9994], ["Si", 0.8329, 0.1683, 0.9997], ["C", 0.1648, 0.6652, 0.0131], ["C", 0.3318, 0.9986, 0.0134], ["C", 0.1676, 0.1677, 0.0138], ["C", 0.3319, 0.4995, 0.0134], ["C", 0.4994, 0.8324, 0.0138], ["C", 0.5002, 0.3332, 0.0136], ["C", 0.6655, 0.6644, 0.0129], ["C", 0.8349, 0.0019, 0.0132], ["C", 0.6654, 0.1671, 0.0135], ["C", 0.8335, 0.4997, 0.0135], ["C", 0.9991, 0.8329, 0.0132], ["C", 0.9998, 0.3342, 0.0134], ["Si", 0.1661, 0.6663, 0.0545], ["Si", 0.3328, 0.9996, 0.0547], ["Si", 0.1667, 0.1669, 0.0548], ["Si", 0.3332, 0.5, 0.0547], ["Si", 0.4998, 0.8331, 0.0548], ["Si", 0.5002, 0.3335, 0.0548], ["Si", 0.6664, 0.6661, 0.0543], ["Si", 0.8338, 0.0005, 0.0544], ["Si", 0.6665, 0.1668, 0.0547], ["Si", 0.8335, 0.5, 0.0547], ["Si", 0.9997, 0.8332, 0.0545], ["Si", 0.0, 0.3336, 0.0546], ["C", 0.1667, 0.5, 0.0684], ["C", 0.3333, 0.8333, 0.0684], ["C", 0.1667, 1.0, 0.0684], ["C", 0.3333, 0.3333, 0.0684], ["C", 0.5, 0.6667, 0.0684], ["C", 0.5, 0.1667, 0.0684], ["C", 0.6667, 0.5, 0.0684], ["C", 0.8333, 0.8333, 0.0684], ["C", 0.6667, 1.0, 0.0684], ["C", 0.8333, 0.3333, 0.0684], ["C", 0.0, 0.6667, 0.0684], ["C", 0.0, 0.1667, 0.0684], ["Si", 0.1667, 0.5, 0.1096], ["Si", 0.3333, 0.8333, 0.1096], ["Si", 0.1667, 1.0, 0.1096], ["Si", 0.3333, 0.3333, 0.1096], ["Si", 0.5, 0.6667, 0.1096], ["Si", 0.5, 0.1667, 0.1096], ["Si", 0.6667, 0.5, 0.1096], ["Si", 0.8333, 0.8333, 0.1096], ["Si", 0.6667, 1.0, 0.1096], ["Si", 0.8333, 0.3333, 0.1096], ["Si", 0.0, 0.6667, 0.1096], ["Si", 0.0, 0.1667, 0.1096], ["C", 0.1667, 0.6667, 0.1233], ["C", 0.3333, 0.0, 0.1233], ["C", 0.1667, 0.1667, 0.1233], ["C", 0.3333, 0.5, 0.1233], ["C", 0.5, 0.8333, 0.1233], ["C", 0.5, 0.3333, 0.1233], ["C", 0.6667, 0.6667, 0.1233], ["C", 0.8333, 0.0, 0.1233], ["C", 0.6667, 0.1667, 0.1233], ["C", 0.8333, 0.5, 0.1233], ["C", 0.0, 0.8333, 0.1233], ["C", 0.0, 0.3333, 0.1233], ["Si", 0.1667, 0.6667, 0.1644], ["Si", 0.3333, 0.0, 0.1644], ["Si", 0.1667, 0.1667, 0.1644], ["Si", 0.3333, 0.5, 0.1644], ["Si", 0.5, 0.8333, 0.1644], ["Si", 0.5, 0.3333, 0.1644], ["Si", 0.6667, 0.6667, 0.1644], ["Si", 0.8333, 0.0, 0.1644], ["Si", 0.6667, 0.1667, 0.1644], ["Si", 0.8333, 0.5, 0.1644], ["Si", 0.0, 0.8333, 0.1644], ["Si", 0.0, 0.3333, 0.1644], ["C", 1.0, 0.5, 0.178], ["C", 0.1667, 0.8333, 0.178], ["C", 0.0, 0.0, 0.178], ["C", 0.1667, 0.3333, 0.178], ["C", 0.3333, 0.6667, 0.178], ["C", 0.3333, 0.1667, 0.178], ["C", 0.5, 0.5, 0.178], ["C", 0.6667, 0.8333, 0.178], ["C", 0.5, 1.0, 0.178], ["C", 0.6667, 0.3333, 0.178], ["C", 0.8333, 0.6667, 0.178], ["C", 0.8333, 0.1667, 0.178], ["Si", 1.0, 0.5, 0.2192], ["Si", 0.1667, 0.8333, 0.2192], ["Si", 0.0, 0.0, 0.2192], ["Si", 0.1667, 0.3333, 0.2192], ["Si", 0.3333, 0.6667, 0.2192], ["Si", 0.3333, 0.1667, 0.2192], ["Si", 0.5, 0.5, 0.2192], ["Si", 0.6667, 0.8333, 0.2192], ["Si", 0.5, 1.0, 0.2192], ["Si", 0.6667, 0.3333, 0.2192], ["Si", 0.8333, 0.6667, 0.2192], ["Si", 0.8333, 0.1667, 0.2192], ["C", 0.1667, 0.6667, 0.2329], ["C", 0.3333, 0.0, 0.2329], ["C", 0.1667, 0.1667, 0.2329], ["C", 0.3333, 0.5, 0.2329], ["C", 0.5, 0.8333, 0.2329], ["C", 0.5, 0.3333, 0.2329], ["C", 0.6667, 0.6667, 0.2329], ["C", 0.8333, 0.0, 0.2329], ["C", 0.6667, 0.1667, 0.2329], ["C", 0.8333, 0.5, 0.2329], ["C", 0.0, 0.8333, 0.2329], ["C", 0.0, 0.3333, 0.2329], ["H", 0.1667, 0.6667, 0.2562], ["H", 0.3333, 0.0, 0.2562], ["H", 0.1667, 0.1667, 0.2562], ["H", 0.3333, 0.5, 0.2562], ["H", 0.5, 0.8333, 0.2562], ["H", 0.5, 0.3333, 0.2562], ["H", 0.6667, 0.6667, 0.2562], ["H", 0.8333, 0.0, 0.2562], ["H", 0.6667, 0.1667, 0.2562], ["H", 0.8333, 0.5, 0.2562], ["H", 0.0, 0.8333, 0.2562], ["H", 0.0, 0.3333, 0.2562], ["O", 0.1585, 0.9988, 0.9178], ["O", 0.82, 0.3323, 0.9121], ["Sc", 0.3514, 0.9128, 0.7603], ["Sc", 0.662, 0.871, 0.76], ["Ga", 0.706, 0.5038, 0.6588], ["O", 0.4288, 0.0125, 0.7988], ["O", 0.5024, 0.337, 0.6819], ["Sc", 0.8273, 0.0085, 0.891], ["Sc", 0.1674, 0.3362, 0.7173], ["O", 0.9832, 0.7684, 0.7389], ["O", 0.8201, 0.6647, 0.6329], ["O", 0.3359, 0.1674, 0.9646], ["Ga", 0.1532, 0.1565, 0.9351], ["Ga", 0.6045, 0.0476, 0.8147], ["O", 0.1821, 0.1789, 0.6811], ["Sc", 0.8859, 0.648, 0.8451], ["O", 0.06, 0.1623, 0.8058], ["Sc", 0.1627, 0.6642, 0.9332], ["O", 0.3385, 0.0255, 0.6821], ["Ga", 0.3284, 0.4871, 0.9366], ["O", 0.4756, 0.4763, 0.964], ["O", 0.6014, 0.8711, 0.8023], ["O", 0.1833, 0.7558, 0.7842], ["O", 0.3443, 0.5045, 0.6836], ["O", 0.4781, 0.6443, 0.9171], ["Sc", 0.9697, 0.6414, 0.7716], ["O", 0.3296, 0.672, 0.6335], ["O", 0.0336, 0.3487, 0.7442], ["O", 0.9951, 0.1519, 0.9162], ["O", 0.8242, 0.4811, 0.6844], ["O", 0.497, 0.1746, 0.9188], ["Sc", 0.6582, 0.7834, 0.8352], ["O", 0.5076, 0.9053, 0.7392], ["O", 0.8294, 0.832, 0.9067], ["O", 0.8371, 0.1701, 0.6316], ["O", 0.8313, 0.1853, 0.9643], ["Ga", 0.7864, 0.2907, 0.8697], ["O", 0.3585, 0.8229, 0.8467], ["O", 0.6032, 0.6872, 0.7413], ["Ga", 0.2577, 0.8575, 0.8204], ["O", 0.6696, 0.1662, 0.694], ["O", 0.8985, 0.9389, 0.7714], ["O", 0.7979, 0.1624, 0.8011], ["O", 0.3279, 0.1706, 0.6315], ["O", 0.1643, 0.6759, 0.6847], ["O", 0.9027, 0.2066, 0.8658], ["Sc", 0.9566, 0.1514, 0.6609], ["O", 0.1635, 0.339, 0.633], ["Sc", 0.5051, 0.6836, 0.6582], ["Sc", 0.9744, 0.8338, 0.9345], ["O", 0.9843, 0.8357, 0.68], ["O", 0.6124, 0.8327, 0.8719], ["Sc", 0.3412, 0.341, 0.6564], ["O", 0.3316, 0.6644, 0.964], ["O", 0.9927, 0.4977, 0.9627], ["O", 0.6757, 0.8222, 0.6321], ["O", 0.3208, 0.3212, 0.9197], ["O", 0.0896, 0.1367, 0.7339], ["O", 0.4932, 0.5065, 0.6309], ["O", 0.1672, 0.8285, 0.9635], ["Ga", 0.9188, 0.1542, 0.8295], ["O", 0.4997, 0.9971, 0.9645], ["O", 0.7826, 0.0774, 0.7375], ["Sc", 0.9796, 0.6606, 0.7019], ["O", 0.6573, 0.3436, 0.6326], ["O", 0.6668, 0.8355, 0.965], ["Sc", 0.3262, 0.0016, 0.9363], ["Ga", 0.0412, 0.9551, 0.7444], ["Sc", 0.544, 0.1788, 0.6636], ["Ga", 0.8201, 0.8246, 0.6619], ["Sc", 0.9947, 0.9417, 0.8117], ["O", 0.6701, 0.3447, 0.9636], ["O", 0.6563, 0.0077, 0.9132], ["Sc", 0.3329, 0.8453, 0.6635], ["O", 0.6178, 0.1159, 0.8537], ["O", 0.2493, 0.0135, 0.7443], ["Ga", 0.6487, 0.9869, 0.705], ["O", 0.4926, 0.011, 0.6334], ["O", 0.6624, 0.6441, 0.6781], ["Sc", 0.4861, 0.9258, 0.8778], ["O", 0.6964, 0.6365, 0.8547], ["O", 0.17, 0.4935, 0.9188], ["O", 0.3623, 0.3574, 0.7314], ["O", 0.0087, 0.5048, 0.6311], ["Sc", 0.3157, 0.1684, 0.7144], ["O", 0.9016, 0.5016, 0.7384], ["O", 0.8405, 0.6613, 0.9638], ["Sc", 0.6622, 0.1668, 0.9377], ["Sc", 0.9931, 0.3207, 0.9339], ["Sc", 0.6464, 0.6528, 0.8967], ["Sc", 0.8598, 0.3257, 0.7163], ["Sc", 0.5182, 0.8232, 0.9389], ["O", 0.9934, 0.0039, 0.6329], ["Sc", 0.9501, 0.1637, 0.7664], ["O", 0.3473, 0.8423, 0.915], ["O", 0.0172, 0.0057, 0.9642], ["O", 0.5029, 0.8404, 0.681], ["Sc", 0.1402, 0.5079, 0.6599], ["O", 0.8479, 0.4556, 0.85], ["O", 0.0158, 0.3324, 0.6865], ["Ga", 0.4914, 0.3368, 0.9358], ["O", 0.8777, 0.6972, 0.8034], ["O", 0.1602, 0.3276, 0.9639], ["O", 0.8614, 0.9531, 0.8413], ["O", 0.6555, 0.4879, 0.9166], ["Ga", 0.8207, 0.5068, 0.9357], ["O", 0.8093, 0.9756, 0.6823], ["O", 0.1831, 0.8513, 0.6323], ["Sc", 0.1547, 0.9928, 0.6583], ["O", 0.9832, 0.6582, 0.9164], ["O", 0.1029, 0.8676, 0.8351], ["Sc", 0.5254, 0.5336, 0.7144]]}, "structure_after_r2scan": {"lattice_angstrom": [[9.228, 5.328, 0.0], [-9.228, 5.328, 0.0], [0.0, 0.0, 45.947]], "sites_fractional": [["Si", 0.9998, 0.5002, 0.5966], ["Si", 0.169, 0.8353, 0.5966], ["Si", 0.9976, 0.0005, 0.5963], ["Si", 0.1638, 0.3339, 0.5965], ["Si", 0.3318, 0.6678, 0.5966], ["Si", 0.3321, 0.1662, 0.5954], ["Si", 0.4997, 0.5014, 0.595], ["Si", 0.6691, 0.8328, 0.5965], ["Si", 0.5, 0.0033, 0.5977], ["Si", 0.6654, 0.3356, 0.5962], ["Si", 0.8326, 0.6674, 0.5963], ["Si", 0.8331, 0.1683, 0.5968], ["C", 0.1668, 0.6682, 0.583], ["C", 0.3341, 0.0011, 0.5825], ["C", 0.1648, 0.1672, 0.583], ["C", 0.3316, 0.5011, 0.583], ["C", 0.5007, 0.835, 0.5842], ["C", 0.4987, 0.3339, 0.5823], ["C", 0.6668, 0.6668, 0.582], ["C", 0.8325, 0.0006, 0.5829], ["C", 0.6661, 0.1685, 0.5836], ["C", 0.833, 0.5011, 0.5832], ["C", 0.0004, 0.8345, 0.5835], ["C", 0.9992, 0.3339, 0.5825], ["Si", 0.1669, 0.667, 0.5418], ["Si", 0.3336, 0.0001, 0.5417], ["Si", 0.1658, 0.1666, 0.5417], ["Si", 0.3325, 0.5002, 0.5417], ["Si", 0.5001, 0.8337, 0.5422], ["Si", 0.4998, 0.3332, 0.5414], ["Si", 0.6668, 0.6666, 0.5414], ["Si", 0.8332, 0.0, 0.5418], ["Si", 0.6664, 0.1669, 0.5421], ["Si", 0.8331, 0.5, 0.5418], ["Si", 0.0001, 0.8336, 0.5419], ["Si", 0.9999, 0.3333, 0.5417], ["C", 0.1667, 0.5, 0.528], ["C", 0.3333, 0.8333, 0.528], ["C", 0.1667, 1.0, 0.528], ["C", 0.3333, 0.3333, 0.528], ["C", 0.5, 0.6667, 0.528], ["C", 0.5, 0.1667, 0.528], ["C", 0.6667, 0.5, 0.528], ["C", 0.8333, 0.8333, 0.528], ["C", 0.6667, 1.0, 0.528], ["C", 0.8333, 0.3333, 0.528], ["C", 0.0, 0.6667, 0.528], ["C", 0.0, 0.1667, 0.528], ["Si", 0.1667, 0.5, 0.4868], ["Si", 0.3333, 0.8333, 0.4868], ["Si", 0.1667, 1.0, 0.4868], ["Si", 0.3333, 0.3333, 0.4868], ["Si", 0.5, 0.6667, 0.4868], ["Si", 0.5, 0.1667, 0.4868], ["Si", 0.6667, 0.5, 0.4868], ["Si", 0.8333, 0.8333, 0.4868], ["Si", 0.6667, 1.0, 0.4868], ["Si", 0.8333, 0.3333, 0.4868], ["Si", 0.0, 0.6667, 0.4868], ["Si", 0.0, 0.1667, 0.4868], ["C", 0.1667, 0.6667, 0.4731], ["C", 0.3333, 0.0, 0.4731], ["C", 0.1667, 0.1667, 0.4731], ["C", 0.3333, 0.5, 0.4731], ["C", 0.5, 0.8333, 0.4731], ["C", 0.5, 0.3333, 0.4731], ["C", 0.6667, 0.6667, 0.4731], ["C", 0.8333, 0.0, 0.4731], ["C", 0.6667, 0.1667, 0.4731], ["C", 0.8333, 0.5, 0.4731], ["C", 0.0, 0.8333, 0.4731], ["C", 0.0, 0.3333, 0.4731], ["Si", 0.1667, 0.6667, 0.432], ["Si", 0.3333, 0.0, 0.432], ["Si", 0.1667, 0.1667, 0.432], ["Si", 0.3333, 0.5, 0.432], ["Si", 0.5, 0.8333, 0.432], ["Si", 0.5, 0.3333, 0.432], ["Si", 0.6667, 0.6667, 0.432], ["Si", 0.8333, 0.0, 0.432], ["Si", 0.6667, 0.1667, 0.432], ["Si", 0.8333, 0.5, 0.432], ["Si", 0.0, 0.8333, 0.432], ["Si", 0.0, 0.3333, 0.432], ["C", 1.0, 0.5, 0.4184], ["C", 0.1667, 0.8333, 0.4184], ["C", 0.0, 0.0, 0.4184], ["C", 0.1667, 0.3333, 0.4184], ["C", 0.3333, 0.6667, 0.4184], ["C", 0.3333, 0.1667, 0.4184], ["C", 0.5, 0.5, 0.4184], ["C", 0.6667, 0.8333, 0.4184], ["C", 0.5, 1.0, 0.4184], ["C", 0.6667, 0.3333, 0.4184], ["C", 0.8333, 0.6667, 0.4184], ["C", 0.8333, 0.1667, 0.4184], ["Si", 1.0, 0.5, 0.3772], ["Si", 0.1667, 0.8333, 0.3772], ["Si", 0.0, 0.0, 0.3772], ["Si", 0.1667, 0.3333, 0.3772], ["Si", 0.3333, 0.6667, 0.3772], ["Si", 0.3333, 0.1667, 0.3772], ["Si", 0.5, 0.5, 0.3772], ["Si", 0.6667, 0.8333, 0.3772], ["Si", 0.5, 1.0, 0.3772], ["Si", 0.6667, 0.3333, 0.3772], ["Si", 0.8333, 0.6667, 0.3772], ["Si", 0.8333, 0.1667, 0.3772], ["C", 0.1667, 0.6667, 0.3635], ["C", 0.3333, 0.0, 0.3635], ["C", 0.1667, 0.1667, 0.3635], ["C", 0.3333, 0.5, 0.3635], ["C", 0.5, 0.8333, 0.3635], ["C", 0.5, 0.3333, 0.3635], ["C", 0.6667, 0.6667, 0.3635], ["C", 0.8333, 0.0, 0.3635], ["C", 0.6667, 0.1667, 0.3635], ["C", 0.8333, 0.5, 0.3635], ["C", 0.0, 0.8333, 0.3635], ["C", 0.0, 0.3333, 0.3635], ["H", 0.1667, 0.6667, 0.3402], ["H", 0.3333, 0.0, 0.3402], ["H", 0.1667, 0.1667, 0.3402], ["H", 0.3333, 0.5, 0.3402], ["H", 0.5, 0.8333, 0.3402], ["H", 0.5, 0.3333, 0.3402], ["H", 0.6667, 0.6667, 0.3402], ["H", 0.8333, 0.0, 0.3402], ["H", 0.6667, 0.1667, 0.3402], ["H", 0.8333, 0.5, 0.3402], ["H", 0.0, 0.8333, 0.3402], ["H", 0.0, 0.3333, 0.3402], ["Si", 0.9979, 0.4974, 0.9993], ["Si", 0.166, 0.8307, 0.9996], ["Si", 0.0032, 0.0006, 1.0], ["Si", 0.1662, 0.3308, 0.0002], ["Si", 0.3328, 0.6642, 0.0003], ["Si", 0.334, 0.1658, 0.0004], ["Si", 0.4974, 0.4961, 0.9996], ["Si", 0.6692, 0.8324, 0.0002], ["Si", 0.5002, 0.9976, 0.0005], ["Si", 0.668, 0.334, 0.0003], ["Si", 0.8333, 0.6652, 0.0004], ["Si", 0.8335, 0.167, 0.9997], ["C", 0.1654, 0.6642, 0.013], ["C", 0.3328, 0.9978, 0.0133], ["C", 0.1684, 0.1667, 0.0139], ["C", 0.3325, 0.4982, 0.0136], ["C", 0.5, 0.8314, 0.0138], ["C", 0.501, 0.3321, 0.0136], ["C", 0.6657, 0.6635, 0.0133], ["C", 0.8357, 0.001, 0.0132], ["C", 0.6662, 0.1659, 0.0134], ["C", 0.8338, 0.4988, 0.0138], ["C", 0.0004, 0.8323, 0.0135], ["C", 0.0004, 0.333, 0.0133], ["Si", 0.1661, 0.666, 0.0545], ["Si", 0.333, 0.9994, 0.0546], ["Si", 0.1669, 0.1667, 0.0548], ["Si", 0.3332, 0.4997, 0.0547], ["Si", 0.4998, 0.8329, 0.0547], ["Si", 0.5003, 0.3332, 0.0547], ["Si", 0.6662, 0.6658, 0.0545], ["Si", 0.8339, 0.0004, 0.0544], ["Si", 0.6664, 0.1665, 0.0547], ["Si", 0.8335, 0.4997, 0.0548], ["Si", 0.0001, 0.8332, 0.0546], ["Si", 0.0001, 0.3334, 0.0546], ["C", 0.1667, 0.5, 0.0684], ["C", 0.3333, 0.8333, 0.0684], ["C", 0.1667, 1.0, 0.0684], ["C", 0.3333, 0.3333, 0.0684], ["C", 0.5, 0.6667, 0.0684], ["C", 0.5, 0.1667, 0.0684], ["C", 0.6667, 0.5, 0.0684], ["C", 0.8333, 0.8333, 0.0684], ["C", 0.6667, 1.0, 0.0684], ["C", 0.8333, 0.3333, 0.0684], ["C", 0.0, 0.6667, 0.0684], ["C", 0.0, 0.1667, 0.0684], ["Si", 0.1667, 0.5, 0.1096], ["Si", 0.3333, 0.8333, 0.1096], ["Si", 0.1667, 1.0, 0.1096], ["Si", 0.3333, 0.3333, 0.1096], ["Si", 0.5, 0.6667, 0.1096], ["Si", 0.5, 0.1667, 0.1096], ["Si", 0.6667, 0.5, 0.1096], ["Si", 0.8333, 0.8333, 0.1096], ["Si", 0.6667, 1.0, 0.1096], ["Si", 0.8333, 0.3333, 0.1096], ["Si", 0.0, 0.6667, 0.1096], ["Si", 0.0, 0.1667, 0.1096], ["C", 0.1667, 0.6667, 0.1233], ["C", 0.3333, 0.0, 0.1233], ["C", 0.1667, 0.1667, 0.1233], ["C", 0.3333, 0.5, 0.1233], ["C", 0.5, 0.8333, 0.1233], ["C", 0.5, 0.3333, 0.1233], ["C", 0.6667, 0.6667, 0.1233], ["C", 0.8333, 0.0, 0.1233], ["C", 0.6667, 0.1667, 0.1233], ["C", 0.8333, 0.5, 0.1233], ["C", 0.0, 0.8333, 0.1233], ["C", 0.0, 0.3333, 0.1233], ["Si", 0.1667, 0.6667, 0.1644], ["Si", 0.3333, 0.0, 0.1644], ["Si", 0.1667, 0.1667, 0.1644], ["Si", 0.3333, 0.5, 0.1644], ["Si", 0.5, 0.8333, 0.1644], ["Si", 0.5, 0.3333, 0.1644], ["Si", 0.6667, 0.6667, 0.1644], ["Si", 0.8333, 0.0, 0.1644], ["Si", 0.6667, 0.1667, 0.1644], ["Si", 0.8333, 0.5, 0.1644], ["Si", 0.0, 0.8333, 0.1644], ["Si", 0.0, 0.3333, 0.1644], ["C", 1.0, 0.5, 0.178], ["C", 0.1667, 0.8333, 0.178], ["C", 0.0, 0.0, 0.178], ["C", 0.1667, 0.3333, 0.178], ["C", 0.3333, 0.6667, 0.178], ["C", 0.3333, 0.1667, 0.178], ["C", 0.5, 0.5, 0.178], ["C", 0.6667, 0.8333, 0.178], ["C", 0.5, 1.0, 0.178], ["C", 0.6667, 0.3333, 0.178], ["C", 0.8333, 0.6667, 0.178], ["C", 0.8333, 0.1667, 0.178], ["Si", 1.0, 0.5, 0.2192], ["Si", 0.1667, 0.8333, 0.2192], ["Si", 0.0, 0.0, 0.2192], ["Si", 0.1667, 0.3333, 0.2192], ["Si", 0.3333, 0.6667, 0.2192], ["Si", 0.3333, 0.1667, 0.2192], ["Si", 0.5, 0.5, 0.2192], ["Si", 0.6667, 0.8333, 0.2192], ["Si", 0.5, 1.0, 0.2192], ["Si", 0.6667, 0.3333, 0.2192], ["Si", 0.8333, 0.6667, 0.2192], ["Si", 0.8333, 0.1667, 0.2192], ["C", 0.1667, 0.6667, 0.2329], ["C", 0.3333, 0.0, 0.2329], ["C", 0.1667, 0.1667, 0.2329], ["C", 0.3333, 0.5, 0.2329], ["C", 0.5, 0.8333, 0.2329], ["C", 0.5, 0.3333, 0.2329], ["C", 0.6667, 0.6667, 0.2329], ["C", 0.8333, 0.0, 0.2329], ["C", 0.6667, 0.1667, 0.2329], ["C", 0.8333, 0.5, 0.2329], ["C", 0.0, 0.8333, 0.2329], ["C", 0.0, 0.3333, 0.2329], ["H", 0.1667, 0.6667, 0.2562], ["H", 0.3333, 0.0, 0.2562], ["H", 0.1667, 0.1667, 0.2562], ["H", 0.3333, 0.5, 0.2562], ["H", 0.5, 0.8333, 0.2562], ["H", 0.5, 0.3333, 0.2562], ["H", 0.6667, 0.6667, 0.2562], ["H", 0.8333, 0.0, 0.2562], ["H", 0.6667, 0.1667, 0.2562], ["H", 0.8333, 0.5, 0.2562], ["H", 0.0, 0.8333, 0.2562], ["H", 0.0, 0.3333, 0.2562], ["O", 0.1621, 0.9972, 0.9179], ["O", 0.8243, 0.3078, 0.9094], ["Sc", 0.3621, 0.898, 0.7591], ["Sc", 0.6806, 0.8629, 0.7595], ["Ga", 0.7076, 0.5064, 0.6564], ["O", 0.4389, 0.9898, 0.798], ["O", 0.4983, 0.3255, 0.6825], ["Sc", 0.8309, 0.9997, 0.8931], ["Sc", 0.1801, 0.3306, 0.7168], ["O", 0.005, 0.7561, 0.7387], ["O", 0.826, 0.6687, 0.6322], ["O", 0.3369, 0.1653, 0.9645], ["Ga", 0.1592, 0.1552, 0.9361], ["Ga", 0.6143, 0.0238, 0.814], ["O", 0.1857, 0.1754, 0.6811], ["Sc", 0.8941, 0.6267, 0.8437], ["O", 0.0741, 0.1405, 0.805], ["Sc", 0.1653, 0.6609, 0.9331], ["O", 0.3422, 0.0209, 0.6816], ["Ga", 0.333, 0.4852, 0.9365], ["O", 0.4777, 0.4752, 0.9641], ["O", 0.6103, 0.848, 0.8013], ["O", 0.1956, 0.736, 0.7827], ["O", 0.3488, 0.4982, 0.6836], ["O", 0.4831, 0.6432, 0.9168], ["Sc", 0.9817, 0.6216, 0.7703], ["O", 0.3305, 0.667, 0.6335], ["O", 0.0504, 0.3388, 0.7456], ["O", 0.9988, 0.1469, 0.9173], ["O", 0.8135, 0.4809, 0.6837], ["O", 0.5006, 0.1735, 0.9192], ["Sc", 0.6691, 0.7619, 0.8343], ["O", 0.5257, 0.8985, 0.7391], ["O", 0.8329, 0.8244, 0.9079], ["O", 0.8385, 0.1679, 0.6319], ["O", 0.832, 0.1833, 0.9643], ["Ga", 0.7962, 0.2692, 0.8679], ["O", 0.3691, 0.7987, 0.8455], ["O", 0.621, 0.682, 0.7396], ["Ga", 0.2688, 0.8332, 0.8191], ["O", 0.6758, 0.1584, 0.6945], ["O", 0.9118, 0.9234, 0.769], ["O", 0.8076, 0.133, 0.8001], ["O", 0.3258, 0.1659, 0.6312], ["O", 0.1662, 0.669, 0.684], ["O", 0.9081, 0.1794, 0.8641], ["Sc", 0.9598, 0.1478, 0.6604], ["O", 0.1646, 0.3349, 0.633], ["Sc", 0.5056, 0.6793, 0.6582], ["Sc", 0.9809, 0.8328, 0.9354], ["O", 0.9873, 0.833, 0.6808], ["O", 0.6286, 0.8211, 0.8708], ["Sc", 0.3435, 0.3348, 0.6561], ["O", 0.3314, 0.6609, 0.9642], ["O", 0.9898, 0.4944, 0.9627], ["O", 0.6748, 0.8192, 0.632], ["O", 0.3253, 0.3193, 0.9198], ["O", 0.1066, 0.1272, 0.7335], ["O", 0.498, 0.502, 0.6309], ["O", 0.1691, 0.8268, 0.9634], ["Ga", 0.9286, 0.1241, 0.8284], ["O", 0.5014, 0.9948, 0.9643], ["O", 0.8006, 0.0783, 0.737], ["Sc", 0.9794, 0.6476, 0.7007], ["O", 0.6558, 0.3406, 0.6323], ["O", 0.6692, 0.833, 0.9654], ["Sc", 0.3307, 0.9985, 0.9358], ["Ga", 0.0555, 0.9419, 0.742], ["Sc", 0.5534, 0.1768, 0.6641], ["Ga", 0.824, 0.8215, 0.6614], ["Sc", 0.0085, 0.918, 0.8093], ["O", 0.6735, 0.3419, 0.9637], ["O", 0.6541, 0.9939, 0.913], ["Sc", 0.335, 0.8412, 0.6628], ["O", 0.6248, 0.0932, 0.8527], ["O", 0.2648, 0.0046, 0.7439], ["Ga", 0.655, 0.9785, 0.7047], ["O", 0.4946, 0.0094, 0.6334], ["O", 0.6637, 0.6416, 0.6771], ["Sc", 0.492, 0.9029, 0.8772], ["O", 0.7099, 0.6208, 0.8552], ["O", 0.1735, 0.4908, 0.9191], ["O", 0.3725, 0.3535, 0.7316], ["O", 0.0081, 0.5007, 0.6315], ["Sc", 0.3245, 0.1635, 0.7142], ["O", 0.9079, 0.4834, 0.7371], ["O", 0.8422, 0.6637, 0.9648], ["Sc", 0.6663, 0.1621, 0.9366], ["Sc", 0.9955, 0.3164, 0.9339], ["Sc", 0.6523, 0.6467, 0.8966], ["Sc", 0.8681, 0.2992, 0.7192], ["Sc", 0.518, 0.8175, 0.9401], ["O", 0.9947, 0.9997, 0.633], ["Sc", 0.9712, 0.151, 0.7662], ["O", 0.3493, 0.8369, 0.9145], ["O", 0.0209, 0.0034, 0.9647], ["O", 0.5034, 0.8355, 0.681], ["Sc", 0.1407, 0.5006, 0.6596], ["O", 0.8604, 0.435, 0.848], ["O", 0.0208, 0.3251, 0.6873], ["Ga", 0.4949, 0.3342, 0.9365], ["O", 0.8879, 0.6769, 0.8017], ["O", 0.163, 0.3254, 0.964], ["O", 0.8731, 0.9251, 0.838], ["O", 0.6616, 0.4848, 0.9178], ["Ga", 0.8236, 0.5112, 0.9391], ["O", 0.8125, 0.971, 0.6821], ["O", 0.1829, 0.8471, 0.6322], ["Sc", 0.1575, 0.9892, 0.6583], ["O", 0.9829, 0.6516, 0.9174], ["O", 0.1129, 0.8419, 0.8338], ["Sc", 0.5356, 0.5246, 0.7134]]}, "definitions": "The barrier for holes is the channel's valence edge less the insulator's, and that for electrons is the insulator's conduction edge less the channel's. By our own rule, the glass's valence edge passes over one filled level for every 20 anions, which in oxides usually puts it 0.2 to 0.7 eV under the highest, and with nitrogen can put it further. Its conduction edge passes over up to as many empty levels that are spread over fewer than ten atoms.", "run_times": ["r²SCAN and HSE06 on the channel's crystal (8 atoms): 8 s on 16 vCPUs (Intel Xeon).", "melt, quench and vibrations of the glass with PET-MAD, 6 runs (110 atoms): 2,546 to 2,725 s each on 4 vCPUs (Intel Xeon).", "r²SCAN relaxation of the glass in the DFT code, 6 runs (110 atoms): 106 to 721 s each on 16 vCPUs (AMD EPYC, Intel Xeon).", "levels of the glass in the DFT code, once with HSE06 and twice with dielectric-dependent PBE0, 6 runs (110 atoms): 258 to 551 s each on 16 vCPUs (AMD EPYC, Intel Xeon).", "melt and quench of the insulator on the channel with PET-MAD, 10 runs (280 atoms): 1,276 to 1,896 s each on 16 vCPUs (AMD EPYC).", "r²SCAN relaxation of the stack in the DFT code, 10 runs (376 atoms): 144 to 460 s each on 16 vCPUs (Intel Xeon)."]}